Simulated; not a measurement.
{"formula": "CsScSnF6", "space_group": "P3", "property": "refractive index and optical absorption", "method": {"name": "r²SCAN by independent particles, moved to HSE06's gap, without excitons, local fields, phonons or spin–orbit coupling", "program": "dft", "known_error": "In our tests on 54 crystals with direct gaps over 1.2 eV, it missed the refractive index measured below the gap by 3% on average, while Abbe numbers were about a quarter too high, and absorption near the edge was often only half the measured."}, "notes": ["The onsets rest on HSE06's gap, which is too narrow in such halides, and leave out excitons, which lower a real edge and so take back part of that error. In our tests on five, that gap lay from 1.5 eV under the measured edge of absorption to 0.3 above it.", "The remaining notes are on the crystal's structure and ground state.", "The gap of a halide in r²SCAN is typically 25 to 35% too narrow, by our tests."], "structure": {"cell": {"a": 5.971, "c": 5.796}, "sites": [["Cs", "1a", 0, 0, 0], ["Sc", "1b", "1/3", "2/3", 0.4314], ["Sn", "1c", "2/3", "1/3", 0.4813], ["F", "3d", -0.0115, 0.4587, 0.2391], ["F", "3d", 0.112, 0.7604, 0.6046]], "relaxed_in": "r²SCAN", "starting_structure": "a calculated one from the Alexandria database"}, "values": {"refractive_index_at_long_wavelengths": 1.56, "electronic_permittivity": 2.44, "refractive_index_at_589_nm": 1.58, "refractive_index_at_589_nm_by_polarisation": {"across c": 1.6, "along c": 1.55}, "birefringence_at_long_wavelengths": 0.047, "birefringence_at_589_nm": 0.051, "abbe_number": 39, "onset_of_direct_absorption_at_1_per_μm_eV": 6.09, "onset_above_band_gap_eV": 0.12, "onset_of_direct_absorption_at_10_per_μm_eV": 6.11, "direct_absorption_at_589_nm_per_μm": 0, "efficiency_of_an_ideal_solar_cell_0.5_μm_thick_by_direct_absorption_percent": 0.0}, "ground_state": {"method": "r²SCAN", "program": "dft", "energy_above_hull_meV_per_atom": 68, "magnetic_order": "none"}, "notes_on_the_results": {"notes": ["Every transition is moved up by 0.82 eV, which makes the least direct gap 6.09 eV, as in HSE06. The band gap in HSE06 is 5.97 eV, and without phonons nothing is absorbed between the two.", "The transition across r²SCAN's least direct gap, at M, is allowed: its Kane energy 2|p|²/m is 2.35 eV, as a mean over polarisations (3.5 across c and 0.10 along c).", "The polarisations' onsets lie close together: their spread, from where one reaches 1 per μm to where all do, is 0.05 eV.", "Up to 13 eV, the mean ε₂, smoothed by 0.1 eV, has peaks of 2.6 at 6.3 eV, 2.7 at 7.3 eV, 2.4 at 9.5 eV and 2.5 at 11.3 eV."]}, "run_times": {"this_property": ["HSE06 single point with band energies (9 atoms, 4×4×4 k-mesh, bands at 1 k-point): 16 s on 16 vCPUs (Intel Xeon).", "r²SCAN single point with independent-particle optics (9 atoms, 5×5×5 k-mesh, 78 bands, k·p interpolation between the k-points): 50 s on 4 vCPUs (Intel Xeon).", "r²SCAN single point with independent-particle optics (9 atoms, 5×5×5 k-mesh, 1 k-point for the optics, 26 empty bands): 23 s on 4 vCPUs (Intel Xeon).", "Together these used 9.1 vCPU-minutes."]}}